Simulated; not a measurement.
{"formula": "Mn4Fe2P3", "space_group": "Amm2", "property": "Bader charges", "method": {"name": "r²SCAN, with Bader's analysis of the density", "program": "our DFT code", "known_error": "In our tests on over 100 crystals, our DFT code's and VASP's mean charges of an element differed by 0.01 e in the median, and by about 0.3 e at most, in perchlorates, where our DFT code's match a calculation with all the electrons."}, "notes": ["Sites are numbered by element in the order of the structure's list, and are given only where an element's atoms differ by 0.05 e or more.", "A Bader charge is not an oxidation state: in a salt it's usually smaller, and in an alloy it also counts how the atoms share the space.", "Our own script averages the atoms' charges, and gives any maximum of the density on a bond between two like atoms of a non-metal or metalloid to those atoms.", "Electrons between the atoms, as in an electride, count as an atom's unless the density has a maximum there.", "The remaining notes are on the crystal's structure and ground state.", "r²SCAN puts the magnetic metals Cr, Fe and Co too low in energy beside many of their compounds, so one that has been made can seem unstable, most of all where that element is among its competing phases.", "r²SCAN can give a metal moments that are too large, or that the real one lacks, and can choose the wrong order.", "r²SCAN's large moments on Mn made several metals' volumes over 5% too large in our tests."], "values": {"mean_charges_e": {"Mn": 0.61, "Fe": 0.54, "P": -1.17}, "charges_of_unlike_sites_e": {"Mn1": 0.57, "Mn2": 0.77, "Mn3": 0.54, "P1": -1.26, "P2": -1.12}, "mean_basin_volumes_Å3": {"Mn": 10.3, "Fe": 10.8, "P": 15.8}}, "structure": {"cell": {"a": 3.348, "b": 10.695, "c": 6.164}, "sites": [["Mn", "2a", 0, 0, 0], ["Mn", "2b", 0.5, 0, 0.3474], ["Mn", "4d", 0, 0.1313, 0.6113], ["Fe", "4e", 0.5, 0.2184, 0.9159], ["P", "2b", 0.5, 0, 0.7485], ["P", "4d", 0, 0.1629, 0.2306]], "relaxed_in": "r²SCAN", "starting_structure": "a calculated one from the Alexandria database"}, "ground_state": {"method": "r²SCAN", "program": "our DFT code", "energy_above_hull_meV_per_atom": 89, "magnetic_order": "ferrimagnetic"}, "run_times": {"this_property": ["Our DFT code, r²SCAN single point with Bader charges (9 atoms, 792 k-points, spin-polarised): 72 s on 16 vCPUs (Intel Xeon)."]}}